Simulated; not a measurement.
{"formula": "Ta2Al", "space_group": "P4_2/mnm", "property": "relaxed structure and ground state", "method": {"name": "RPBE", "program": "dft", "in_general": "The crystal is relaxed with density functional theory in a plane-wave PAW code, using RPBE, a GGA functional, with spin. DFT starts from a learned potential's guess (PET-MAD or PET-OMat) where that lies near the starting structure, and from the starting structure too where the guess goes far. A few collinear magnetic orders are tried wherever a moment survives, and the relaxation keeps the starting symmetry unless such an order lowers it. All this is at 0 K, for perfectly ordered crystals, without zero-point energy, spin–orbit coupling, a Hubbard U or long-range dispersion forces."}, "values": {"volume_Å3_per_atom": 17.5, "density_g_per_cm3": 12.3, "formation_energy_eV_per_atom": -0.25, "band_gap_eV": 0.0, "magnetic_order": "none"}, "structure": {"cell": {"a": 10.001, "c": 5.249}, "sites": [["Ta", "4f", 0.398, 0.398, 0], ["Ta", "8i", 0.1293, 0.4644, 0], ["Ta", "8j", 0.1815, 0.1815, 0.2517], ["Al", "2a", 0, 0, 0], ["Al", "8i", 0.0664, 0.7372, 0]], "relaxed_in": "RPBE", "starting_structure": "a calculated one from the Materials Project", "before_relaxation": {"space_group": "P4_2/mnm", "cell": {"a": 9.905, "c": 5.195}, "sites": [["Ta", "4f", 0.398, 0.398, 0], ["Ta", "8i", 0.1292, 0.4642, 0], ["Ta", "8j", 0.1814, 0.1814, 0.2518], ["Al", "2a", 0, 0, 0], ["Al", "8i", 0.0664, 0.7376, 0]]}}, "notes_on_the_results": {"notes": ["Relaxed Ta₂Al: space group P4_2/mnm, 30 atoms in the primitive cell, 17.50 Å³ per atom, 12.30 g/cm³", "Neighbours: Ta1 has 9 Ta at 2.77 to 3.33 Å and 6 Al (2 at 2.99 and 4 at 3.10 Å). Ta2 has 10 Ta (2 at 2.68 to 2.77 and 8 at 3.16 to 3.24 Å) and 4 Al (1 at 2.80, 1 at 2.81 and 2 at 2.85 Å). Ta3 has 9 Ta (2 at 2.61 to 2.64 and 7 at 3.16 to 3.33 Å) and 5 Al (3 at 2.89 and 2 at 2.92 Å). Al1 has 4 Al at 2.71 Å and 8 Ta (4 at 2.89 and 4 at 2.99 Å) [icosahedron]. Al2 has 2 Al at 2.71 and 2.78 Å and 10 Ta at 2.80 to 3.10 Å [icosahedron].", "Formation energy: −0.250 eV per atom, from bcc Ta (space group Im-3m) and fcc Al (space group Fm-3m).", "Magnetism: no moments. No lower state came from starting with parallel spins.", "Band gap (RPBE): none, so it is a metal. The density of states at the Fermi level, averaged over about 0.1 eV, is 0.57 per eV per atom."]}, "run_times": {"this_calculation": ["The learned potential PET-MAD, first guess at the structure, which DFT may not use (30 atoms): 12 s on 4 vCPUs (Intel Xeon).", "RPBE single point, 2 runs (30 atoms): 27 s (72 k-points, light settings) and 46 s (24 k-points, spin-polarised) on 4 vCPUs (Intel Xeon).", "RPBE single point, 3 runs (30 atoms): from 17 s (72 k-points, spin-polarised, light settings) to 37 s (180 k-points) on 16 vCPUs (Intel Xeon), summing to 73 s.", "RPBE relaxation (30 atoms, 72 k-points, 5 steps): 16 s on 16 vCPUs (Intel Xeon).", "RPBE single point with band energies (30 atoms, 80 k-points, bands at 72 k-points): 31 s on 16 vCPUs (Intel Xeon).", "Together these used 38 vCPU-minutes."]}}